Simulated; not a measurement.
{"formula": "Be2GeSiN4", "space_group": "I-4", "property": "surface energy and band edges", "of": {"face": "(1 0 2)", "terminations": ["Be2GeSiN4, with Be2GeSiN4 at 1.46 Å beneath it as cut", "Be2GeSiN4, with Be2GeSiN4 at 1.46 Å beneath it as cut"]}, "method": {"name": "r²SCAN on a slab, with HSE06 for the band edges that are marked so", "program": "dft", "known_error": "In our tests on ten faces, ionisation energies were on average 0.4 eV off in HSE06 and 0.8 in r²SCAN, and up to 1.1 and 1.7 too low (MgO), and seven faces' affinities 0.3 and 0.4 eV off on average, and up to 0.9 and 1.2; the surface energy is untested."}, "notes": ["The band edges are the crystal's own, and leave out the face's states in the gap, which either side may hold.", "The cut breaks 8.3 Be–N (1.76 to 1.78 Å), 4.2 Ge–N (1.85 Å) and 4.2 Si–N (1.75 Å) bonds per nm², for the two new faces together.", "The slab's two sides end in the same planes, but their atoms may lie differently, so its energy and stress are their means, and any pair of numbers has one for each.", "The slab is bare and stoichiometric. A learned potential (PET-OMat) chose its cut and starting positions, from which r²SCAN relaxed it, with its middle held. A reconstruction may have been missed.", "The remaining notes are on the crystal's structure and ground state.", "The gap in r²SCAN is typically 20 to 30% too narrow, by our tests."], "caution": "Some of these results are doubtful; see the notes after them.", "structure": {"cell": {"a": 4.115, "c": 8.267}, "sites": [["Be", "2a", 0, 0, 0], ["Be", "2c", 0, 0.5, 0.25], ["Ge", "2b", 0, 0, 0.5], ["Si", "2d", 0, 0.5, 0.75], ["N", "8g", 0.2377, 0.2441, 0.8704]], "relaxed_in": "r²SCAN", "starting_structure": "a calculated one from the Open Quantum Materials Database", "slab": {"atoms": 96, "thickness_A": 17.5, "surface_cell": {"a": 4.11, "b": 11.66, "gamma": 90.0}}}, "values": {"mean_surface_energy_J_per_m2": 2.64, "ionisation_energy_eV": [6.83, 6.83], "electron_affinity_eV": [2.78, 2.78], "ionisation_energy_hse06_eV": [7.32, 7.33], "electron_affinity_hse06_eV": [2.6, 2.61], "filled_surface_states_above_valence_top_eV": 1.32, "empty_surface_states_below_conduction_bottom_eV": 1.42, "mean_tensile_surface_stress_averaged_over_directions_N_per_m": -0.4, "outer_atoms_move_out_from_slab_middle_A": [{"N": {"least": -0.04, "greatest": 0.08}, "Be": -0.21, "Ge": -0.19, "Si": -0.2}, {"N": {"least": -0.05, "greatest": 0.06}, "Be": -0.21, "Ge": -0.13, "Si": -0.25}]}, "ground_state": {"method": "r²SCAN", "program": "dft", "energy_above_hull_meV_per_atom": 7, "magnetic_order": "none"}, "notes_on_the_results": {"notes": ["The face's states suggest that broken Ge–N and Si–N bonds are left dangling, and a face that rebonds can have a far lower energy and other band edges."]}, "run_times": {"this_property": ["The learned potential PET-OMat, first guess at the structure, which DFT may not use (8 atoms): 9 s on 4 vCPUs (Intel Xeon).", "The learned potential PET-OMat, screening and relaxations of candidate slabs, 5 runs (at most 128 atoms): from 48 s (1 face) to 8.4 min (14 faces) on 16 vCPUs, summing to 13 min.", "r²SCAN single point, 25 runs: from 14 s (40 atoms, 25 k-points, cell with vacuum) to 8.0 min (128 atoms, 64 k-points, cell with vacuum) on 16 vCPUs, summing to 34 min.", "r²SCAN single point, 11 runs: from 6 s (8 atoms, 144 k-points) to 40 s (64 atoms, 10 k-points, cell with vacuum) on 4 vCPUs, summing to 3.1 min.", "r²SCAN relaxation in a fixed cell (32 atoms, 16 k-points, cell with vacuum, 5 steps): 4 s on one H100 GPU.", "r²SCAN relaxation in a fixed cell, 3 runs (cell with vacuum, 5 steps): from 19 s (64 atoms, 8 k-points) to 53 s (96 atoms, 8 k-points) on 16 vCPUs (AMD EPYC), summing to 99 s.", "r²SCAN single point with band energies, 2 runs (cell with vacuum): 42 s (48 atoms, 16 k-points, bands at 38 k-points) and 97 s (96 atoms, 10 k-points, bands at 26 k-points) on 16 vCPUs (AMD EPYC).", "r²SCAN single point with band energies, 2 runs (8 atoms, bands at 1 k-point): 6 s (75 k-points) and 7 s (5×5×5 k-mesh) on 4 vCPUs (AMD EPYC).", "HSE06 single point with band energies (8 atoms, 75 k-points, bands at 1 k-point): 5 s on 16 vCPUs (AMD EPYC).", "HSE06 single point, 2 runs (cell with vacuum): 1.8 min (32 atoms, 9 k-points) and 10 min (64 atoms, 6 k-points) on 16 vCPUs (AMD EPYC).", "Together these used 17 vCPU-hours and 4 s of an H100.", "These runs were for 8 cuts of its faces together."]}}